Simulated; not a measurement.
{"formula": "C12H10Br2N2Zn", "space_group": "P-1", "property": "Bader charges", "method": {"name": "r²SCAN+rVV10, with Bader's analysis of the density", "program": "our DFT code", "known_error": "In our tests on over 100 crystals, our DFT code's and VASP's mean charges of an element differed by 0.01 e in the median, and by about 0.3 e at most, in perchlorates, where our DFT code's match a calculation with all the electrons."}, "notes": ["Sites are numbered by element in the order of the structure's list, and are given only where an element's atoms differ by 0.05 e or more.", "A Bader charge is not an oxidation state: in a salt it's usually smaller, and in an alloy it also counts how the atoms share the space.", "Our own script averages the atoms' charges, and gives any maximum of the density on a bond between two like atoms of a non-metal or metalloid to those atoms.", "The remaining notes are on the crystal's structure and ground state.", "In a crystal of molecules, the gap in r²SCAN+rVV10 was typically 35 to 45% narrower than by G₀W₀ in our tests."], "values": {"mean_charges_e": {"N": -1.35, "H": 0.09, "Zn": 1.1, "C": 0.16, "Br": -0.62}, "charges_of_unlike_sites_e": {"H1": 0.1, "H2": 0.11, "H3": 0.09, "H4": 0.12, "H5": 0.13, "H6": 0.08, "H7": 0.07, "H8": 0.08, "H9": 0.09, "H10": 0.06, "C1": -0.01, "C2": -0.01, "C3": 0.57, "C4": 0.0, "C5": 0.51, "C6": 0.67, "C7": 0.37, "C8": -0.04, "C9": -0.03, "C10": -0.03, "C11": -0.03, "C12": -0.05}, "mean_basin_volumes_Å3": {"N": 13.3, "H": 6.5, "Zn": 12.9, "C": 10.5, "Br": 41.0}}, "structure": {"cell": {"a": 7.673, "b": 8.737, "c": 10.043, "alpha": 103.2, "beta": 100.6, "gamma": 98.32}, "sites": [["N", "2i", 0.1803, 0.0805, 0.2991], ["N", "2i", 0.251, 0.9469, 0.051], ["H", "2i", 0.1121, 0.5177, 0.39], ["H", "2i", 0.1194, 0.3553, 0.5693], ["H", "2i", 0.1588, 0.0747, 0.4993], ["H", "2i", 0.1506, 0.3894, 0.1524], ["H", "2i", 0.2275, 0.1613, -0.0044], ["H", "2i", 0.2608, 0.0446, 0.8093], ["H", "2i", 0.3434, 0.6707, 1.0158], ["H", "2i", 0.3444, 0.8892, 0.603], ["H", "2i", 0.428, 0.5162, 0.8061], ["H", "2i", 0.4267, 0.6261, 0.5987], ["Zn", "2i", 0.215, 0.8531, 0.2172], ["C", "2i", 0.129, 0.3942, 0.3648], ["C", "2i", 0.1322, 0.3055, 0.4632], ["C", "2i", 0.1559, 0.1478, 0.4253], ["C", "2i", 0.152, 0.3239, 0.2321], ["C", "2i", 0.1808, 0.1675, 0.2037], ["C", "2i", 0.2215, 0.0911, 0.0718], ["C", "2i", 0.2959, 0.8668, 0.9273], ["C", "2i", 0.2958, 0.9289, 0.8103], ["C", "2i", 0.3433, 0.7179, 0.9248], ["C", "2i", 0.3417, 0.8409, 0.693], ["C", "2i", 0.3905, 0.6314, 0.8072], ["C", "2i", 0.3889, 0.6924, 0.6908], ["Br", "2i", 0.0671, 0.3222, 0.8324], ["Br", "2i", 0.4502, 0.7574, 0.3342]], "relaxed_in": "r²SCAN+rVV10", "starting_structure": "a measured one from the Crystallography Open Database"}, "ground_state": {"method": "r²SCAN+rVV10", "program": "our DFT code", "energy_above_hull_meV_per_atom": 202, "magnetic_order": "none"}, "run_times": {"this_property": ["Our DFT code, r²SCAN+rVV10 single point with Bader charges (54 atoms, 75 k-points): 1.9 min on 16 vCPUs (AMD EPYC)."]}}